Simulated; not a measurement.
{"formula": "RbMnTe2", "space_group": "I-4m2", "property": "magnetic moments under pressure", "method": {"name": "r²SCAN+rVV10, from cells of slightly less and more volume with the shape and atoms relaxed, at 0 K", "program": "dft", "known_error": "In our tests of r²SCAN on three strongly magnetic metals, the net moment's fall with pressure was within 12% of the measured one in two of them, but three times too small in YFe₂, and in 29 crystals whose d ln m/d ln V was 1 or more, another meta-GGA found no magnetic order in half, and typically differed by a factor of two in the rest."}, "notes": ["The values leave out spin–orbit coupling.", "The remaining notes are on the crystal's structure and ground state.", "A real form can lie above another if it is made at high pressure or temperature. DFT can also misrank two forms, as r²SCAN puts rutile above anatase, and hcp Co above bcc.", "r²SCAN+rVV10 can give a metal moments that are too large, or that the real one lacks, and can choose the wrong order."], "caution": "The crystal's structure or ground state is in some doubt; see the notes after the results.", "structure": {"cell": {"a": 4.304, "c": 14.893}, "sites": [["Rb", "2a", 0, 0, 0], ["Mn", "2c", 0, 0.5, 0.25], ["Te", "4e", 0, 0, 0.3542]], "relaxed_in": "r²SCAN+rVV10", "starting_structure": "a calculated one from the Materials Project"}, "values": {"log_moment_slope_with_log_volume": 0.34, "hydrostatic_bulk_modulus_GPa": 24.9}, "ground_state": {"method": "r²SCAN+rVV10", "program": "dft", "energy_above_hull_meV_per_atom": 138, "magnetic_order": "ferromagnetic"}, "notes_on_the_results": {"notes": ["With 2% less and more volume (steps of 0.02 in ln V), and the shape and atoms relaxed, in the same magnetic order, the pressure changes by +0.52 and −0.48 GPa, which is a bulk modulus of 24.9 GPa. Each 1% of volume changes a by 0.32% and c by 0.36%.", "The integral of the spin density's size, which is 1.25 μB per atom, changes by −0.68% when squeezed and by +0.69% when stretched, so d ln m/d ln V is 0.34. The net moment doesn't change.", "The remaining notes are on the crystal's structure and ground state.", "Another structure of this formula, one from Alexandria in space group Pnma, lies 82 meV per atom below the crystal.", "The Mn ions lie on a symmetry axis and, by a rough count from the net moment, may have their d level partly filled, and no run started from a Jahn–Teller distortion that alternates from ion to ion. So r²SCAN+rVV10 could have missed a gap that needs such a distortion, or an order of the orbitals or charges."]}, "run_times": {"this_property": ["r²SCAN+rVV10 relaxation in a fixed cell, 7 runs (4 atoms, 1,728 k-points, spin-polarised): from 19 s (1 step) to 34 s (3 steps) on 16 vCPUs (AMD EPYC), summing to 3.0 min."]}}